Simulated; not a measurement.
{"material": "amorphous Si₈₃Mg₁₇ oxynitride with 67% N", "family": "silicate glasses and oxynitrides", "design": {"base": "Si", "second": "Mg", "second_percent": 17, "third": null, "third_percent": 0, "fourth": null, "fourth_percent": 0, "nitrogen": 67}, "nominal_atomic_percent": {"Mg": 7.17, "N": 38.74, "O": 19.08, "Si": 35.01}, "method": "One cell of this glass, which learned potentials quenched from the melt and DFT then relaxed. One cell's values scatter about the glass's. Springs kept the hot anions from pairing. So fast a quench leaves more disorder than a real glass has, and the composition may really crystallise or unmix. VASP then calculated the cells in r²SCAN+rVV10 at one k-point, without spin. A learned potential proposes how the ions follow a strain or a field, and directions in which it slides are pinned. That can leave one cell's modulus a fifth too high. The moduli are Voigt's averages, an upper bound. Neighbours are counted within 1.32 times the cation's usual distance to its three nearest anions, and their means are over the cations. The mean bond length averages each kind of bond's median. The formation energy is from the elements' crystals and molecules, with no correction. The electrons' responses are plain r²SCAN's. The spectrum is of independent electrons on a finer mesh, with the empty bands raised by HSE06's shift. Tauc's line is fitted where α is 30,000 to 200,000 per cm, and no gap is given where it ends well below the cells' lowest transitions. The index is at 633 nm, from ε∞ in a finite field, with that spectrum's dispersion.", "check_against_measurements": {"summary": "Against measurements on dense films and bulk glasses of oxides and oxynitrides, this method's mean error, and its root-mean-square error in a change, were: density 1% low and 5% (45 cases); Young's modulus 18% low and 21% (29 cases); index 1% high and 3% (34 cases); dielectric constant κ 3% low and 37% (76 cases); Tauc gap 13% low and 23% (31 cases, and 1 with no value). Over amorphous materials of all sorts, they were 1% high and 2% for 50 bond lengths, and 1% high and 13% for 53 coordination numbers. No formation energy or thermal conductivity was compared.", "properties": {"density": {"bar": "met", "least_change_taken_as_resolved": "12%"}, "Young's modulus": {"bar": "missed, with an error in a change of 21% (23% among films), against a bar of 11% and 64% for predicting no change", "least_change_taken_as_resolved": "26%"}, "refractive index": {"bar": "missed, with an error in a change of 4.1% among films, against a bar of 3.5% and 19% for predicting no change", "least_change_taken_as_resolved": "7%"}, "dielectric constant κ": {"bar": "missed, with an error in a change of 37% (45% among films), against a bar of 15% and 90% for predicting no change", "least_change_taken_as_resolved": "45%"}, "Tauc gap": {"bar": "missed, with an error in a change of 23%, against a bar of 9% and 39% for predicting no change", "least_change_taken_as_resolved": "26%"}, "mean bond length": {"bar": "missed, with an error in a change of 2.7% among films, against a bar of 2% and 22% for predicting no change", "least_change_taken_as_resolved": "4%"}, "mean coordination number": {"bar": "missed, with an error in a change of 13% (15% among films), against a bar of 10% and 69% for predicting no change", "least_change_taken_as_resolved": "17%"}}}, "atoms_in_the_cell": {"Mg": 7, "N": 38, "O": 18, "Si": 34}, "density_g_per_cm3": 2.975, "youngs_modulus_gpa": 195.971, "mean_coordination": 4.122, "mean_bond_length_angstrom": 1.788, "formation_energy_ev_per_atom": -1.638, "static_dielectric_constant": 9.035, "refractive_index": 1.905, "tauc_gap_ev": 4.456, "bulk_modulus_gpa": 135.171, "shear_modulus_gpa": 77.867, "electronic_dielectric_constant": 3.537, "hse06_gap_between_levels_at_gamma_ev": 4.198, "failures": [], "structure_from_the_learned_potential": {"cubic_cell_side_angstrom": 10.294, "positions_angstrom": {"Mg": [[1.67, 2.685, 2.776], [1.719, 1.954, 6.908], [4.017, 8.592, 5.327], [1.601, 5.227, 5.696], [1.633, 7.148, 0.362], [3.853, 8.925, 2.14], [3.652, 6.775, 8.251]], "N": [[7.468, 4.478, 8.881], [6.722, 6.242, 2.832], [10.242, 9.399, 3.968], [4.106, 0.584, 9.517], [1.005, 6.008, 1.842], [7.746, 7.502, 9.775], [2.43, 9.099, 0.58], [8.503, 2.451, 4.535], [0.96, 1.967, 4.631], [6.515, 1.985, 10.066], [0.634, 8.117, 6.52], [1.683, 5.781, 7.703], [5.895, 7.588, 4.623], [3.677, 6.941, 2.931], [0.247, 7.568, 9.299], [6.01, 10.275, 8.043], [6.268, 9.509, 0.609], [7.081, 5.515, 6.194], [3.906, 1.642, 6.797], [8.364, 0.455, 6.556], [5.698, 1.161, 2.284], [0.865, 0.385, 7.77], [3.177, 9.258, 7.666], [9.182, 2.063, 9.231], [7.673, 8.934, 2.881], [8.637, 5.351, 0.889], [10.057, 3.111, 1.784], [7.199, 3.37, 2.204], [4.592, 3.639, 1.154], [3.104, 5.571, 9.918], [5.909, 6.053, 0.228], [8.451, 0.848, 2.199], [8.842, 7.112, 4.742], [2.304, 4.487, 3.645], [8.714, 9.731, 8.741], [7.164, 2.726, 7.164], [4.558, 8.037, 9.586], [9.989, 9.211, 1.086]], "O": [[3.932, 2.335, 3.908], [5.051, 4.315, 7.66], [0.799, 3.939, 9.853], [9.051, 4.922, 3.201], [3.211, 3.961, 5.918], [9.959, 4.554, 5.459], [9.328, 6.181, 7.283], [2.131, 9.875, 5.333], [4.312, 9.906, 3.846], [1.343, 6.874, 4.399], [1.668, 0.451, 2.595], [4.639, 6.991, 6.646], [7.128, 8.151, 6.914], [4.977, 4.848, 4.226], [6.141, 1.187, 5.008], [2.661, 3.331, 8.276], [1.088, 1.312, 0.306], [10.072, 2.505, 6.905]], "Si": [[0.394, 6.923, 7.786], [0.043, 2.561, 0.085], [5.007, 1.082, 3.841], [7.51, 9.612, 7.532], [3.691, 3.888, 4.331], [8.568, 2.459, 2.748], [4.52, 5.066, 0.377], [1.175, 10.143, 1.033], [3.925, 3.234, 7.23], [9.541, 0.835, 7.905], [6.185, 7.038, 6.219], [3.463, 9.291, 9.531], [7.644, 2.738, 8.94], [6.084, 7.833, 10.216], [9.227, 8.502, 9.801], [5.162, 6.337, 3.566], [2.135, 6.077, 3.075], [7.573, 5.783, 9.972], [10.017, 4.946, 1.814], [7.678, 4.994, 2.282], [6.68, 4.34, 7.363], [5.917, 2.636, 1.318], [9.948, 2.84, 5.337], [1.6, 9.48, 6.945], [1.992, 4.665, 8.99], [4.33, 0.389, 7.781], [7.421, 7.528, 3.762], [0.085, 7.931, 4.881], [9.216, 9.622, 2.577], [8.78, 5.742, 5.836], [7.492, 1.705, 5.785], [1.152, 0.33, 4.207], [5.815, 0.451, 9.711], [6.939, 10.269, 1.995]]}}, "structure_relaxed_by_dft": {"cubic_cell_side_angstrom": 10.278, "positions_angstrom": {"Mg": [[1.669, 2.672, 2.772], [1.725, 1.944, 6.872], [3.995, 8.583, 5.32], [1.599, 5.21, 5.684], [1.652, 7.134, 0.361], [3.838, 8.907, 2.152], [3.635, 6.754, 8.231]], "N": [[7.462, 4.478, 8.857], [6.708, 6.231, 2.823], [10.231, 9.39, 3.964], [4.095, 0.589, 9.495], [1.002, 6.007, 1.838], [7.745, 7.498, 9.774], [2.441, 9.083, 0.589], [8.485, 2.458, 4.533], [0.964, 1.969, 4.635], [6.504, 1.985, 10.054], [0.629, 8.105, 6.513], [1.681, 5.767, 7.684], [5.884, 7.586, 4.613], [3.666, 6.933, 2.934], [0.263, 7.564, 9.286], [6.008, 10.272, 8.031], [6.247, 9.488, 0.605], [7.061, 5.504, 6.172], [3.902, 1.637, 6.771], [8.354, 0.449, 6.538], [5.685, 1.157, 2.276], [0.872, 0.386, 7.76], [3.178, 9.24, 7.654], [9.164, 2.06, 9.226], [7.662, 8.919, 2.872], [8.63, 5.34, 0.885], [10.05, 3.097, 1.785], [7.185, 3.365, 2.201], [4.582, 3.638, 1.16], [3.094, 5.561, 9.903], [5.905, 6.04, 0.214], [8.436, 0.852, 2.21], [8.826, 7.103, 4.732], [2.286, 4.48, 3.644], [8.709, 9.717, 8.724], [7.158, 2.722, 7.147], [4.549, 8.018, 9.559], [9.98, 9.202, 1.085]], "O": [[3.918, 2.329, 3.892], [5.04, 4.307, 7.659], [0.792, 3.94, 9.846], [9.038, 4.901, 3.196], [3.195, 3.949, 5.915], [9.946, 4.549, 5.468], [9.31, 6.174, 7.275], [2.138, 9.856, 5.325], [4.303, 9.884, 3.842], [1.34, 6.866, 4.396], [1.67, 0.462, 2.593], [4.606, 6.963, 6.616], [7.096, 8.134, 6.919], [4.96, 4.839, 4.228], [6.132, 1.181, 4.991], [2.651, 3.315, 8.269], [1.102, 1.305, 0.291], [10.052, 2.488, 6.903]], "Si": [[0.395, 6.912, 7.775], [0.047, 2.551, 0.088], [4.998, 1.078, 3.827], [7.501, 9.6, 7.522], [3.671, 3.879, 4.325], [8.557, 2.464, 2.751], [4.514, 5.052, 0.362], [1.183, 10.128, 1.029], [3.917, 3.223, 7.226], [9.533, 0.844, 7.882], [6.161, 7.026, 6.205], [3.461, 9.278, 9.512], [7.63, 2.738, 8.928], [6.075, 7.822, 10.188], [9.224, 8.496, 9.786], [5.153, 6.327, 3.563], [2.126, 6.068, 3.072], [7.571, 5.78, 9.954], [10.007, 4.939, 1.806], [7.663, 4.983, 2.272], [6.67, 4.331, 7.347], [5.904, 2.629, 1.317], [9.928, 2.838, 5.336], [1.6, 9.458, 6.942], [1.983, 4.654, 8.974], [4.326, 0.391, 7.762], [7.412, 7.517, 3.753], [0.085, 7.921, 4.877], [9.204, 9.614, 2.573], [8.761, 5.735, 5.828], [7.481, 1.699, 5.77], [1.153, 0.334, 4.209], [5.803, 0.452, 9.699], [6.927, 10.254, 1.984]]}}, "run_times": ["melt and quench on the learned potential PET-MAD-S 1.6, 6 runs (97 to 100 atoms): 3,096 to 3,924 s each on 4 vCPUs (Intel Xeon).", "r²SCAN+rVV10 relaxation in VASP, 6 runs (97 to 100 atoms): 168 to 415 s each on 16 vCPUs (AMD EPYC, Intel Xeon).", "r²SCAN response to a field in VASP, 4 runs (97 to 100 atoms): 415 to 704 s each on 16 vCPUs (AMD EPYC, Intel Xeon).", "r²SCAN+rVV10 force constants in VASP, 4 runs (97 to 100 atoms): 481 to 647 s each on 16 vCPUs (AMD EPYC, Intel Xeon).", "r²SCAN+rVV10 elastic constants in VASP, 6 runs (97 to 100 atoms): 418 to 703 s each on 16 vCPUs (AMD EPYC, Intel Xeon).", "HSE06 levels in VASP, 4 runs (97 to 100 atoms): 70 to 86 s each on 16 vCPUs (AMD EPYC, Intel Xeon).", "r²SCAN optical spectrum in VASP, 4 runs (97 to 100 atoms): 250 to 339 s each on 16 vCPUs (AMD EPYC, Intel Xeon)."]}